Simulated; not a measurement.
{"formula": "Nb2VFe3", "space_group": "P6_3/mmc", "property": "magnetocrystalline anisotropy and orbital moments", "method": {"name": "r²SCAN with spin–orbit coupling, in the projected form, by second variation, summed by tetrahedra, without the spins' canting", "program": "dft", "known_error": "On 20 ferromagnetic metals in our tests, given their measured structures and orders, it had the measured easy direction for 16 and the anisotropy constant within a factor of two for 10, but another order can reverse its sign. r²SCAN has no unique form for spins that can tilt. On 60 random magnets with small cells, in the DFT code but with smearing, older PAW data and coarser k-meshes, the spin–orbit part in its multicollinear form, which we trust less, differed from the projected form's by a median of 21%, and had the other sign for 6."}, "notes": ["The anisotropy is for 0 K, and includes the dipolar energy. We haven't tested the orbital moments against measurements.", "The remaining notes are on the crystal's structure and ground state.", "r²SCAN can give a metal moments that are too large, or that the real one lacks, and can choose the wrong order."], "structure": {"cell": {"a": 4.881, "c": 8.089}, "sites": [["Nb", "4f", "1/3", "2/3", 0.0611], ["V", "2a", 0, 0, 0], ["Fe", "6h", 0.8311, 0.6622, 0.25]], "relaxed_in": "r²SCAN", "starting_structure": "a calculated one from the Open Quantum Materials Database"}, "values": {"anisotropy_constant_MJ_per_m3": -0.037, "anisotropy_energy_meV_per_magnetic_atom": -0.0064, "easy_plane_at_right_angles_to": "c", "direction_is_clear_of_the_k_point_error": false, "orbital_moments_μB": {"spins along c": {"Nb": -0.001, "Fe": 0.039}, "spins along a": {"Nb": -0.008, "Fe": 0.041}}}, "ground_state": {"method": "r²SCAN", "program": "dft", "energy_above_hull_meV_per_atom": 0, "magnetic_order": "antiferromagnetic"}, "notes_on_the_results": {"notes": ["In the calculated order, spins are parallel out to 4.23 Å, and opposed in all of the Fe–Fe pairs at 4.29 Å and in none at 4.88 Å. The real crystal's pattern can be another.", "Spin–orbit coupling is added to the collinear state by second variation. In r²SCAN the spin moments within atomic spheres are Nb ±0.04, Fe ±2.42 μB.", "The spins come out lying in the plane at right angles to c. Along c they cost 0.0064 meV per magnetic atom more, so K = −0.0371 MJ/m³, to within about 0.0233 from the k-points and how they are summed. K is too near its error, so which direction is easier isn't settled.", "In meV per magnetic atom, the energy along a less that along c is made of +0.100 from spin–orbit coupling in second variation with smearing, +0.006 from removing the smearing and −0.113 from the dipolar fields between the atoms (without a sample's shape). Half the change in each element's spin–orbit energy is Nb −0.027, V +0.006, Fe +0.115. That splits what two elements cause together equally between them, and would add up to the first part if second order were exact.", "Orbital moments are means over a site's atoms, projected on orthogonalised (Löwdin) atomic orbitals, in second variation, and positive where parallel to the atom's spin.", "The dipolar part is summed over the spin density of the run without spin–orbit coupling. It leaves out each atom's field on itself, taking an atom to be all the points that lie nearest to it.", "In its projected form, r²SCAN sees the spin density only along the direction that is being tested, so a tilt of the spins away from that direction has no exchange field. Symmetry lets the spins cant when they lie along some of these directions. The projected form leaves out the energy of that canting, which can exceed the whole anisotropy, and reverse its sign.", "The finest k-mesh has 8,640 points. The directions' energies are summed on it by tetrahedra, which have no smearing but converge more slowly with the k-mesh. The density, the spin and orbital moments and the elements' shares have a Gaussian smearing of 0.1 eV. The PAW data and the cutoff, of 561 eV, are the defaults of the DFT code."]}, "run_times": {"this_property": ["r²SCAN single point (12 atoms, 320 k-points, spin-polarised): 50 s on 4 vCPUs (Intel Xeon).", "NumPy and SciPy, dipolar sum over the spin density: 8 s on 4 vCPUs (Intel Xeon).", "r²SCAN single point with force-theorem magnetic anisotropy, continued from the converged state, 2 runs (12 atoms, 320 k-points, spin-polarised): 10 min (2,560-point k-mesh for the non-self-consistent bands) and 26 min (8,640-point k-mesh for the non-self-consistent bands) on 4 vCPUs (Intel Xeon).", "Together these used 2.5 vCPU-hours."]}}